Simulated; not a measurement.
{"formula": "KCuThSe3", "space_group": "Cmcm", "property": "refractive index and optical absorption", "method": {"name": "r²SCAN+rVV10 by independent particles, moved to HSE06's gap, without excitons, local fields, phonons or spin–orbit coupling", "program": "dft", "known_error": "In our tests on 54 crystals with direct gaps over 1.2 eV, it missed the refractive index measured below the gap by 3% on average, while Abbe numbers were about a quarter too high, and absorption near the edge was often only half the measured."}, "notes": ["The onsets share the error of HSE06's gap. In our tests on 80 compounds of Cu or Ag, HSE06 missed the measured gap by 0.35 eV on average, and was usually too narrow.", "Coordinates of k are in the reciprocal axes of the conventional cell.", "The remaining notes are on the crystal's structure and ground state.", "r²SCAN+rVV10 puts Cu's and Ag's filled d levels too high, so such a compound's gap is typically 0.6 to 1.1 eV too narrow, and can close."], "structure": {"cell": {"a": 4.188, "b": 14.241, "c": 10.898}, "sites": [["K", "4c", 0, 0.254, 0.25], ["Cu", "4c", 0, 0.5315, 0.25], ["Th", "4a", 0, 0, 0], ["Se", "4c", 0, 0.9313, 0.25], ["Se", "8f", 0, 0.3684, 0.5682]], "relaxed_in": "r²SCAN+rVV10", "starting_structure": "a calculated one from the Open Quantum Materials Database"}, "values": {"refractive_index_at_long_wavelengths": 2.44, "electronic_permittivity": 5.97, "refractive_index_at_589_nm": 2.62, "refractive_index_at_589_nm_by_polarisation": {"along a": 2.7, "along b": 2.44, "along c": 2.72}, "birefringence_at_long_wavelengths": 0.219, "birefringence_at_589_nm": 0.289, "abbe_number": null, "onset_of_direct_absorption_at_1_per_μm_eV": 2.94, "onset_above_band_gap_eV": 0.45, "onset_of_direct_absorption_at_10_per_μm_eV": 3.51, "direct_absorption_at_589_nm_per_μm": 0, "efficiency_of_an_ideal_solar_cell_0.5_μm_thick_by_direct_absorption_percent": 5.3}, "ground_state": {"method": "r²SCAN+rVV10", "program": "dft", "energy_above_hull_meV_per_atom": 0, "magnetic_order": "none"}, "notes_on_the_results": {"notes": ["Every transition is moved up by 0.62 eV, which makes the least direct gap 2.56 eV, as in HSE06. The band gap in HSE06 is 2.49 eV, and without phonons nothing is absorbed between the two.", "The transition across r²SCAN+rVV10's least direct gap, at the zone-boundary point k = (0, 1, 0), is weak: its Kane energy 2|p|²/m is 0.03 eV, as a mean over polarisations (0.08 along a, 0.00 along b and 0.00 along c). The first transition at that point whose mean Kane energy is 1 eV or more lies 0.80 eV higher.", "Direct absorption that is under 1 per μm, but can still matter in a thick piece, begins at the least direct gap of 2.56 eV.", "Some polarisation reaches 1 per μm at 2.90 eV, and at 3.32 eV all of them do, a spread of 0.43 eV. By axis, it is first reached at 3.32 eV along a, 2.90 eV along b and 3.04 eV along c.", "Up to 10 eV, the mean ε₂, smoothed by 0.1 eV, has peaks of 9.0 at 4.0 eV, 7.0 at 6.2 eV and 7.1 at 8.5 eV.", "The mean index rises by 0.1703 from 656 to 486 nm, for an Abbe number of 9.5, which doesn't count, since the crystal absorbs at or near those wavelengths.", "Sunlight (AM1.5G) offers 6.4 mA/cm² above the band gap of 2.49 eV, of which a film 500 nm thick on a mirror, with no reflection at its front, absorbs 2.6 by direct transitions. With only the radiative loss of a perfect absorber with that gap, a film's efficiency would be 5.3%.", "Spin–orbit coupling, which is left out, narrows the band gap by 0.05 eV, but hardly changes the least direct one."]}, "run_times": {"this_property": ["HSE06 single point (12 atoms, 48 k-points): 46 s on 16 vCPUs (Intel Xeon).", "r²SCAN+rVV10 single point with independent-particle optics (12 atoms, 81 k-points, 171 bands, k·p interpolation between the k-points): 3.4 min on 4 vCPUs (Intel Xeon).", "r²SCAN+rVV10 single point with independent-particle optics (12 atoms, 81 k-points, 1 k-point for the optics, 46 empty bands): 75 s on 4 vCPUs (Intel Xeon).", "Together these used 31 vCPU-minutes."]}}